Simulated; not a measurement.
{"material": "amorphous Mg₀.₆Zr₀.₄O₁.₄ on monolayer MoS₂", "family": "amorphous insulators on monolayer channels", "design": {"channel": "MoS2", "host": "Mg", "guest": "Zr", "share": 0.4, "nitrogen": 0}, "what": "one periodic stack of amorphous Mg₀.₆Zr₀.₄O₁.₄ and monolayer MoS₂, with two interfaces", "formula": "Mg31Mo12Zr21H8O77S24", "method": "A stack is periodic, with one perfect trigonal prismatic sheet of 12 formula units between the two faces of a film of the insulator. The film was melted and quenched alone by the learned potential PET-MAD, with every mass set to 25 u, and four hydrogens on each face, which extra anions balance (two H₂O in an oxide). Restraints kept it within 21 Å, the anions apart, and each hydrogen on an anion near its face. That potential, with D3's dispersion, laid the sheet on the film and set the stack's height. Then r²SCAN+rVV10 relaxed its atoms for up to about eight steps at Γ, and r²SCAN at one other k-point lined up the sheet and the film's middle by the potentials at their atoms. The insulator's edges are medians over 6 cells of the glass alone, which PET-MAD quenched and r²SCAN relaxed. They are from PBE0 with 1/ε∞ of exact exchange, in one snapshot of PET-MAD's zero-point and 300 K vibrations. The sheet is cut from the 2H crystal, as r²SCAN+rVV10 relaxes that. Its edges are the free sheet's in HSE06, each moved as spin–orbit coupling moves r²SCAN's. The code is our DFT code, but for the crystal, the spin–orbit shifts and the glass's ε∞, which are VASP's.", "check_against_measurements": {"summary": "This method failed its check, against 20 barriers for holes by photoemission on MoS₂ and WS₂ of one or more layers. A change of insulator was 1.31 eV off (root mean square), where 0.5 was allowed and predicting no change gives 1.28. The values were 1.0 eV off, and the worst, one each of TiO₂ and ZnO, 2.5 eV. Three changes of channel on silica were 0.95 eV off, against 0.57. Six conduction edges by internal photoemission were from 0.4 eV too low to 1.4 eV too high. These figures are from before hydrogen was tethered to the anions in the melt. The channel's gap, which the barrier for electrons subtracts, is unchecked, as are the density, the permittivity and the bonds.", "properties": {}}, "caveats": ["The barriers rest on the dipoles of the film's faces, which the potential and the assumed amount of hydrogen set, and the standard errors leave that out. The potential feels no long-range field, and nothing keeps a film unpolarised. So a stack's barriers are for the film's middle, between faces whose own can differ by 2 eV. An insulator that is grown on a sheet may meet it quite differently, and its screening of the sheet's gap isn't included.", "A stack has a gap if r²SCAN gives it over 0.3 eV at its one k-point. The others are averaged in, and the mean is unsound if they are the majority.", "By our own rule, a cell is partly crystallised if its cations' strongest Bragg peak is over half a perfect crystal's. Glassy ones have 0.15 to 0.4 of it, and some lie between.", "The hybrid's gaps of these glasses can miss those of real films by about 2 eV either way. Silica's is 9.9 eV against a measured 8.9 (Afanas'ev and Stesmans, 2000).", "The quick quench leaves defects in some films, such as molecules of water, or silicon with under four anions."], "this_stack": {"electron_barrier_ev": 2.927, "hole_barrier_ev": 1.003, "r2scan_gap_at_one_k_point_ev": 1.148}, "mean_of_all_stacks": {"electron_barrier_ev": 2.899, "hole_barrier_ev": 1.03, "percent_with_a_gap": 100.0}, "partly_crystallised": false, "strongest_bragg_peak_of_the_cations": 0.207, "closest_pair_across_without_hydrogen": {"atoms": "S–Mg", "angstrom": 2.72}, "hydrogens_on_no_anion": 0, "quench_ps": 15.3, "structure_from_learned_potential": {"lattice_angstrom": [[11.0, 0.0, 0.0], [-5.5, 9.526, 0.0], [0.0, 0.0, 24.688]], "sites_fractional": [["Mo", 0.1718, 0.6671, 0.0591], ["S", 0.8405, 0.3345, 0.9971], ["S", 0.8401, 0.3353, 0.1216], ["Mo", 0.3375, 0.0001, 0.0591], ["S", 0.0065, 0.6687, 0.9957], ["S", 0.0039, 0.6696, 0.12], ["Mo", 0.1726, 0.1681, 0.0584], ["S", 0.8391, 0.8356, 0.9949], ["S", 0.8396, 0.8361, 0.1211], ["Mo", 0.3386, 0.501, 0.0587], ["S", 0.0064, 0.1683, 0.9955], ["S", 0.0064, 0.1676, 0.1218], ["Mo", 0.506, 0.8349, 0.0593], ["S", 0.172, 0.5007, 0.9958], ["S", 0.1726, 0.501, 0.1221], ["Mo", 0.5054, 0.3351, 0.0579], ["S", 0.1736, 0.0023, 0.9952], ["S", 0.1717, 0.0016, 0.1215], ["Mo", 0.6732, 0.6696, 0.0581], ["S", 0.3387, 0.3354, 0.9953], ["S", 0.3392, 0.3348, 0.1214], ["Mo", 0.8399, 0.0017, 0.0585], ["S", 0.505, 0.6683, 0.9957], ["S", 0.506, 0.6678, 0.1217], ["Mo", 0.6731, 0.167, 0.0594], ["S", 0.3377, 0.8336, 0.9967], ["S", 0.3386, 0.8351, 0.1224], ["Mo", 0.8391, 0.5018, 0.0586], ["S", 0.5056, 0.1653, 0.9968], ["S", 0.5055, 0.1687, 0.1215], ["Mo", 0.0059, 0.8365, 0.0578], ["S", 0.6742, 0.5031, 0.9954], ["S", 0.6717, 0.5022, 0.121], ["Mo", 0.0072, 0.3342, 0.0591], ["S", 0.6732, 0.0016, 0.9962], ["S", 0.6736, 0.0017, 0.1222], ["Mg", 0.4435, 0.1538, 0.5337], ["Zr", 0.9924, 0.689, 0.5903], ["Mg", 0.6343, 0.5848, 0.3783], ["O", 0.4568, 0.776, 0.5323], ["O", 0.7287, 0.9495, 0.4694], ["Mg", 0.5697, 0.1345, 0.7266], ["O", 0.2085, 0.3035, 0.3818], ["O", 0.9841, 0.1513, 0.4385], ["O", 0.7661, 0.4316, 0.2451], ["O", 0.5235, 0.9539, 0.3796], ["O", 0.0124, 0.8277, 0.6532], ["Zr", 0.9295, 0.1278, 0.6433], ["Zr", 0.2483, 0.2974, 0.5867], ["O", 0.287, 0.9731, 0.3357], ["Mg", 0.7033, 0.2736, 0.4773], ["Zr", 0.111, 0.9166, 0.4907], ["Mg", 0.845, 0.2431, 0.8209], ["Zr", 0.3549, 0.5758, 0.674], ["Mg", 0.9576, 0.7256, 0.8158], ["O", 0.3889, 0.4036, 0.655], ["O", 0.6912, 0.5375, 0.7033], ["O", 0.867, 0.7788, 0.7574], ["O", 0.5364, 0.3387, 0.892], ["O", 0.0317, 0.4131, 0.8074], ["Zr", 0.9033, 0.1147, 0.513], ["Mg", 0.0792, 0.1114, 0.8263], ["O", 0.5138, 0.0463, 0.5749], ["O", 0.6026, 0.3397, 0.5223], ["O", 0.7314, 0.2625, 0.8779], ["O", 0.7815, 0.0082, 0.587], ["O", 0.7645, 0.2729, 0.7532], ["Zr", 0.3957, 0.0693, 0.4057], ["O", 0.4806, 0.26, 0.3715], ["Mg", 0.509, 0.7425, 0.343], ["O", 0.0723, 0.0688, 0.5222], ["O", 0.454, 0.5437, 0.3481], ["O", 0.7497, 0.7019, 0.2446], ["O", 0.3703, 0.7616, 0.6361], ["O", 0.2234, 0.8671, 0.4358], ["O", 0.0419, 0.256, 0.5756], ["O", 0.2528, 0.5052, 0.602], ["Mg", 0.8777, 0.6315, 0.2775], ["Zr", 0.2614, 0.9841, 0.7859], ["O", 0.4897, 0.2597, 0.7523], ["O", 0.0012, 0.8957, 0.4207], ["Mg", 0.9999, 0.9523, 0.7123], ["Zr", 0.6274, 0.3094, 0.306], ["O", 0.4328, 0.4961, 0.7734], ["O", 0.9304, 0.6013, 0.876], ["Mg", 0.8999, 0.6601, 0.6993], ["Zr", 0.4267, 0.8037, 0.815], ["Mg", 0.3189, 0.2112, 0.6975], ["Mg", 0.3691, 0.8645, 0.6996], ["O", 0.8288, 0.4789, 0.4596], ["O", 0.3554, 0.1166, 0.8457], ["Mg", 0.2689, 0.7067, 0.5666], ["Mg", 0.606, 0.5382, 0.634], ["Zr", 0.2411, 0.4654, 0.7973], ["O", 0.5825, 0.9916, 0.6812], ["O", 0.912, 0.2934, 0.6594], ["O", 0.2866, 0.6189, 0.8527], ["Mg", 0.3689, 0.3456, 0.3369], ["O", 0.1113, 0.4157, 0.3083], ["O", 0.7974, 0.2782, 0.3573], ["Mg", 0.738, 0.4649, 0.8826], ["O", 0.9296, 0.7364, 0.5189], ["O", 0.5323, 0.0852, 0.4679], ["O", 0.6071, 0.5791, 0.4573], ["Mg", 0.1397, 0.5992, 0.2904], ["O", 0.1692, 0.4318, 0.717], ["Mg", 0.6633, 0.8984, 0.7203], ["Mg", 0.8815, 0.4785, 0.3828], ["Zr", 0.0101, 0.282, 0.3652], ["O", 0.6088, 0.8094, 0.793], ["Zr", 0.5314, 0.8955, 0.4567], ["O", 0.305, 0.0046, 0.6964], ["Mg", 0.5162, 0.1451, 0.8901], ["O", 0.0713, 0.5732, 0.5488], ["O", 0.0623, 0.9289, 0.8457], ["O", 0.6188, 0.8882, 0.2855], ["Mg", 0.8613, 0.9546, 0.4082], ["Zr", 0.6485, 0.6478, 0.7599], ["O", 0.9182, 0.5586, 0.7599], ["Zr", 0.0929, 0.8351, 0.3609], ["Mg", 0.0909, 0.5976, 0.8496], ["O", 0.4585, 0.3229, 0.2711], ["O", 0.2378, 0.3054, 0.8379], ["O", 0.0159, 0.5696, 0.6584], ["O", 0.7137, 0.7895, 0.3658], ["O", 0.0609, 0.6746, 0.2407], ["O", 0.8751, 0.0672, 0.3362], ["Mg", 0.4201, 0.9133, 0.3035], ["Mg", 0.7044, 0.4146, 0.7568], ["O", 0.5676, 0.5855, 0.5612], ["O", 0.3008, 0.1194, 0.4673], ["O", 0.425, 0.6888, 0.4326], ["Zr", 0.4398, 0.33, 0.8245], ["O", 0.1616, 0.089, 0.7576], ["O", 0.3434, 0.6925, 0.7433], ["O", 0.7845, 0.5622, 0.5972], ["Zr", 0.7929, 0.8742, 0.2945], ["Mg", 0.2705, 0.5354, 0.3719], ["Zr", 0.564, 0.9232, 0.6012], ["Mg", 0.2026, 0.9901, 0.625], ["O", 0.3332, 0.1751, 0.5918], ["Mg", 0.6957, 0.0769, 0.3294], ["Mg", 0.1932, 0.2217, 0.4542], ["O", 0.1825, 0.7835, 0.8079], ["O", 0.5763, 0.699, 0.6852], ["O", 0.4892, 0.9475, 0.8823], ["O", 0.9642, 0.8471, 0.3061], ["Mg", 0.9943, 0.464, 0.483], ["O", 0.8582, 0.0062, 0.7071], ["O", 0.5666, 0.1139, 0.288], ["O", 0.3235, 0.7108, 0.3212], ["O", 0.8627, 0.269, 0.5076], ["O", 0.6605, 0.5118, 0.8146], ["O", 0.2972, 0.3812, 0.5076], ["O", 0.0226, 0.6384, 0.3433], ["O", 0.1892, 0.8607, 0.5637], ["O", 0.0683, 0.4544, 0.414], ["O", 0.7398, 0.51, 0.3427], ["Zr", 0.4528, 0.5818, 0.4989], ["O", 0.1206, 0.1334, 0.6514], ["O", 0.4501, 0.9733, 0.7747], ["Zr", 0.7208, 0.5418, 0.5144], ["Zr", 0.9745, 0.4311, 0.7232], ["O", 0.8973, 0.1013, 0.8322], ["Mg", 0.0408, 0.4297, 0.6027], ["H", 0.665, 0.6465, 0.2246], ["H", 0.0822, 0.7006, 0.2036], ["H", 0.4646, 0.3595, 0.2354], ["H", 0.7923, 0.3991, 0.2136], ["H", 0.0919, 0.9189, 0.8814], ["H", 0.8215, 0.0054, 0.8319], ["H", 0.7742, 0.261, 0.9121], ["H", 0.487, 0.9067, 0.9172]]}, "structure_after_r2scan": {"lattice_angstrom": [[11.0, 0.0, 0.0], [-5.5, 9.526, 0.0], [0.0, 0.0, 24.688]], "sites_fractional": [["Mo", 0.2072, 0.6448, 0.061], ["S", 0.8762, 0.3124, 0.9981], ["S", 0.8749, 0.3136, 0.1244], ["Mo", 0.3743, 0.9783, 0.0614], ["S", 0.0428, 0.6459, 0.9965], ["S", 0.0404, 0.645, 0.1231], ["Mo", 0.2082, 0.1457, 0.0615], ["S", 0.8743, 0.8126, 0.9973], ["S", 0.876, 0.8125, 0.1241], ["Mo", 0.3746, 0.479, 0.0616], ["S", 0.0421, 0.1463, 0.9982], ["S", 0.0413, 0.1455, 0.1246], ["Mo", 0.5421, 0.8127, 0.0618], ["S", 0.2084, 0.4786, 0.9979], ["S", 0.2079, 0.4793, 0.125], ["Mo", 0.5414, 0.3139, 0.0608], ["S", 0.2087, 0.9794, 0.9978], ["S", 0.2069, 0.9772, 0.1243], ["Mo", 0.7089, 0.6469, 0.0609], ["S", 0.3735, 0.3126, 0.9982], ["S", 0.3752, 0.3124, 0.1248], ["Mo", 0.8748, 0.979, 0.061], ["S", 0.5409, 0.6459, 0.9981], ["S", 0.5423, 0.6458, 0.1247], ["Mo", 0.7085, 0.1455, 0.0612], ["S", 0.3747, 0.8114, 0.9987], ["S", 0.374, 0.8117, 0.125], ["Mo", 0.8759, 0.4807, 0.0603], ["S", 0.5405, 0.1458, 0.9984], ["S", 0.5417, 0.1468, 0.1242], ["Mo", 0.041, 0.8111, 0.06], ["S", 0.7089, 0.4805, 0.9975], ["S", 0.7089, 0.4807, 0.1239], ["Mo", 0.0423, 0.3128, 0.0615], ["S", 0.7081, 0.9788, 0.9979], ["S", 0.7089, 0.9796, 0.1249], ["Mg", 0.4285, 0.1587, 0.534], ["Zr", 0.9776, 0.6896, 0.5927], ["Mg", 0.6229, 0.5887, 0.377], ["O", 0.4452, 0.7837, 0.5281], ["O", 0.719, 0.9558, 0.4669], ["Mg", 0.5677, 0.1397, 0.7218], ["O", 0.1991, 0.3095, 0.3786], ["O", 0.9749, 0.1579, 0.4361], ["O", 0.7709, 0.4352, 0.2458], ["O", 0.5145, 0.9592, 0.3758], ["O", 0.0033, 0.8298, 0.6571], ["Zr", 0.9257, 0.1246, 0.6404], ["Zr", 0.2455, 0.314, 0.5858], ["O", 0.2763, 0.9784, 0.3342], ["Mg", 0.6928, 0.2758, 0.4815], ["Zr", 0.0939, 0.9148, 0.4891], ["Mg", 0.8295, 0.2403, 0.818], ["Zr", 0.3466, 0.5841, 0.673], ["Mg", 0.9557, 0.7816, 0.8345], ["O", 0.3905, 0.4191, 0.6551], ["O", 0.695, 0.5498, 0.7046], ["O", 0.8599, 0.7841, 0.7658], ["O", 0.5299, 0.343, 0.8942], ["O", 0.0173, 0.4042, 0.8065], ["Zr", 0.8954, 0.1192, 0.5109], ["Mg", 0.0696, 0.1182, 0.8347], ["O", 0.5055, 0.0509, 0.5716], ["O", 0.5895, 0.3437, 0.5231], ["O", 0.7279, 0.2724, 0.8773], ["O", 0.7743, 0.0089, 0.5837], ["O", 0.7541, 0.2728, 0.75], ["Zr", 0.3837, 0.075, 0.4057], ["O", 0.4707, 0.2626, 0.3692], ["Mg", 0.4988, 0.7464, 0.3397], ["O", 0.0547, 0.0627, 0.5204], ["O", 0.4447, 0.5476, 0.3444], ["O", 0.7304, 0.6954, 0.2454], ["O", 0.363, 0.7662, 0.6308], ["O", 0.2127, 0.8715, 0.4345], ["O", 0.0368, 0.2554, 0.573], ["O", 0.2363, 0.5004, 0.6045], ["Mg", 0.8642, 0.6321, 0.2772], ["Zr", 0.2694, 0.0073, 0.7791], ["O", 0.4778, 0.2607, 0.7512], ["O", 0.9884, 0.8982, 0.4186], ["Mg", 0.9853, 0.9529, 0.7179], ["Zr", 0.6217, 0.3116, 0.3062], ["O", 0.4278, 0.5123, 0.781], ["O", 0.9203, 0.6184, 0.8772], ["Mg", 0.9077, 0.6718, 0.7088], ["Zr", 0.4261, 0.8112, 0.8114], ["Mg", 0.3354, 0.2245, 0.6853], ["Mg", 0.3631, 0.8749, 0.6928], ["O", 0.8151, 0.4792, 0.4594], ["O", 0.3484, 0.1232, 0.8454], ["Mg", 0.2585, 0.7317, 0.562], ["Mg", 0.6052, 0.5561, 0.6348], ["Zr", 0.2263, 0.4649, 0.8012], ["O", 0.5741, 0.9952, 0.6766], ["O", 0.9067, 0.2892, 0.657], ["O", 0.2623, 0.6352, 0.8447], ["Mg", 0.3596, 0.3492, 0.3329], ["O", 0.0973, 0.4206, 0.3052], ["O", 0.7839, 0.2817, 0.3528], ["Mg", 0.7324, 0.47, 0.8811], ["O", 0.918, 0.7356, 0.5189], ["O", 0.5228, 0.0905, 0.4656], ["O", 0.5966, 0.583, 0.4558], ["Mg", 0.1273, 0.6056, 0.2893], ["O", 0.1689, 0.4434, 0.7195], ["Mg", 0.6496, 0.8983, 0.7165], ["Mg", 0.8699, 0.4812, 0.3823], ["Zr", 0.9988, 0.2856, 0.3626], ["O", 0.6067, 0.8183, 0.7916], ["Zr", 0.5224, 0.9011, 0.4525], ["O", 0.3049, 0.0209, 0.6917], ["Mg", 0.5108, 0.1501, 0.8893], ["O", 0.063, 0.5819, 0.5485], ["O", 0.0049, 0.9481, 0.877], ["O", 0.6121, 0.8925, 0.2819], ["Mg", 0.8515, 0.9604, 0.4061], ["Zr", 0.6418, 0.6513, 0.761], ["O", 0.9182, 0.5511, 0.7627], ["Zr", 0.082, 0.8404, 0.3592], ["Mg", 0.0531, 0.6056, 0.829], ["O", 0.4568, 0.3327, 0.2678], ["O", 0.2307, 0.311, 0.8427], ["O", 0.0009, 0.567, 0.6583], ["O", 0.7047, 0.7938, 0.3635], ["O", 0.0505, 0.6845, 0.2371], ["O", 0.8667, 0.0729, 0.3334], ["Mg", 0.4087, 0.9193, 0.3023], ["Mg", 0.7015, 0.4192, 0.756], ["O", 0.5562, 0.5948, 0.5604], ["O", 0.2885, 0.1235, 0.4671], ["O", 0.417, 0.6944, 0.4288], ["Zr", 0.4332, 0.3367, 0.8259], ["O", 0.141, 0.0838, 0.7647], ["O", 0.3423, 0.7139, 0.7383], ["O", 0.7708, 0.5643, 0.5961], ["Zr", 0.7838, 0.8769, 0.2925], ["Mg", 0.2604, 0.5378, 0.3688], ["Zr", 0.5583, 0.9278, 0.5964], ["Mg", 0.1838, 0.9971, 0.6238], ["O", 0.3296, 0.1886, 0.5953], ["Mg", 0.686, 0.0798, 0.3248], ["Mg", 0.1856, 0.2291, 0.4515], ["O", 0.1458, 0.8144, 0.8034], ["O", 0.5689, 0.7004, 0.6859], ["O", 0.4861, 0.9556, 0.8804], ["O", 0.9589, 0.8545, 0.3021], ["Mg", 0.9842, 0.4719, 0.482], ["O", 0.8436, 0.9997, 0.7027], ["O", 0.5566, 0.1177, 0.2833], ["O", 0.3133, 0.7158, 0.3177], ["O", 0.8584, 0.2785, 0.5108], ["O", 0.6489, 0.5066, 0.8138], ["O", 0.2887, 0.389, 0.5062], ["O", 0.0111, 0.643, 0.3424], ["O", 0.1756, 0.8684, 0.5642], ["O", 0.0514, 0.4553, 0.4121], ["O", 0.7283, 0.5136, 0.3419], ["Zr", 0.4448, 0.5907, 0.4968], ["O", 0.1175, 0.1406, 0.6526], ["O", 0.4481, 0.9804, 0.7717], ["Zr", 0.709, 0.5457, 0.5135], ["Zr", 0.9677, 0.4256, 0.7199], ["O", 0.8824, 0.1004, 0.8263], ["Mg", 0.0256, 0.4265, 0.5978], ["H", 0.635, 0.6246, 0.2373], ["H", 0.0983, 0.7737, 0.2193], ["H", 0.448, 0.3413, 0.2295], ["H", 0.8141, 0.4022, 0.2204], ["H", 0.0494, 0.9429, 0.9097], ["H", 0.8104, 0.0024, 0.8254], ["H", 0.7755, 0.2703, 0.9101], ["H", 0.4824, 0.9113, 0.9146]]}, "definitions": "The barrier for holes is the channel's valence edge less the insulator's, and that for electrons is the insulator's conduction edge less the channel's. By our own rule, the glass's valence edge passes over one filled level for every 20 anions, which in oxides usually puts it 0.2 to 0.7 eV under the highest, and with nitrogen can put it further. Its conduction edge passes over up to as many empty levels that are spread over fewer than ten atoms.", "run_times": ["r²SCAN and HSE06 on the channel in our DFT code, 2 runs (3 to 12 atoms): 8 to 30 s each on 16 vCPUs (AMD EPYC, Intel Xeon).", "melt, quench and vibrations of the glass with PET-MAD, 6 runs (113 atoms): 1,947 to 2,046 s each on 4 vCPUs (AMD EPYC).", "r²SCAN relaxation of the glass in our DFT code, 6 runs (113 atoms): 136 to 338 s each on 16 vCPUs (AMD EPYC, Intel Xeon).", "levels of the glass in our DFT code, once with HSE06 and twice with dielectric-dependent PBE0, 6 runs (113 atoms): 216 to 600 s each on 16 vCPUs (AMD EPYC, Intel Xeon).", "melt and quench of the film with PET-MAD, 16 runs (137 atoms): 1,889 to 3,010 s each on 4 vCPUs (AMD EPYC).", "relaxation of the sheet on the film with PET-MAD and D3, 16 runs (173 atoms): 485 to 681 s each on 4 vCPUs (AMD EPYC).", "r²SCAN+rVV10 relaxation of the stack in our DFT code, 16 runs (173 atoms): 61 to 144 s each on 16 vCPUs (AMD EPYC, Intel Xeon)."]}